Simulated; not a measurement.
{"formula": "LaMg5Ni2", "space_group": "Immm", "property": "plasma frequency and Fermi velocity", "method": {"name": "r²SCAN", "program": "The DFT code and BoltzTraP2 26.3.1", "known_error": "In our tests on 28 metals, its plasma frequencies missed the measured ones by 13% in the median and were mostly too high, most of all in the magnets Fe and FeSn, at 1.7 and 2.6 times the measured."}, "notes": ["BoltzTraP2 interpolated the bands from 4017 irreducible k-points. The sums over the Fermi surface are at 300 K, without spin–orbit coupling. The plasma frequency is Drude's, unscreened. All electrons are taken to have one mean free path λ, which isn't calculated. Correlations that make electrons heavier are left out."], "values": {"plasma_frequency_eV": 4.67, "rms_fermi_velocity_1e5_m_per_s": 5.25, "resistivity_times_mean_free_path_1e-16_ohm_m2": 13.0, "lowest_plasma_frequency_eV": 4.19, "highest_plasma_frequency_eV": 5.03, "resistivity_times_mean_free_path_along_best_axis_1e-16_ohm_m2": 10.9, "resistivity_times_mean_free_path_along_worst_axis_1e-16_ohm_m2": 17.2}, "structure": {"cell": {"a": 4.149, "b": 8.147, "c": 9.787}, "sites": [["La", "2a", 0, 0, 0], ["Mg", "2d", 0.5, 0, 0.5], ["Mg", "8l", 0, 0.1836, 0.3353], ["Ni", "4j", 0.5, 0, 0.2311]], "relaxed_in": "r²SCAN", "starting_structure": "a calculated one from the Alexandria database"}, "ground_state": {"method": "r²SCAN", "program": "dft", "energy_above_hull_meV_per_atom": 39, "magnetic_order": "none"}, "notes_on_the_results": {"notes": ["The plasma frequency is 5.03 eV along a, 4.74 along c and 4.19 along b, with a root mean square of 4.67. On their own k-mesh, these sums have 0.62 states per eV and atom at the Fermi level.", "The resistivity times λ is 10.9 × 10⁻¹⁶ Ω m² along a, 12.5 along c and 17.2 along b, with a harmonic mean of 13.0."]}, "run_times": {"this_property": ["r²SCAN single point with band energies (8 atoms, 288 k-points, bands at 98 k-points): 22 s on 4 vCPUs (AMD EPYC).", "r²SCAN single point with band energies, 10 runs (8 atoms, 288 k-points): from 8 s (bands at 192 k-points) to 28 s (bands at 1,339 k-points) on 16 vCPUs (AMD EPYC), summing to 2.7 min.", "BoltzTraP2, band interpolation and Boltzmann transport, 4 runs (8 atoms, 6 bands): from 5 s (98 irreducible k-points) to 15 s (1,362 irreducible k-points) on 4 vCPUs (AMD EPYC), summing to 33 s.", "BoltzTraP2, band interpolation and Boltzmann transport (8 atoms, 6 bands, 4,017 irreducible k-points): 51 s on 32 vCPUs (Intel Xeon).", "Together these used 74 vCPU-minutes."]}}